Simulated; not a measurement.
{"formula": "PdIBr", "space_group": "P2_1/c", "property": "Bader charges", "method": {"name": "r²SCAN+rVV10, with Bader's analysis of the density", "program": "our DFT code", "known_error": "In our tests on over 100 crystals, our DFT code's and VASP's mean charges of an element differed by 0.01 e in the median, and by about 0.3 e at most, in perchlorates, where our DFT code's match a calculation with all the electrons."}, "notes": ["A Bader charge is not an oxidation state: in a salt it's usually smaller, and in an alloy it also counts how the atoms share the space.", "Our own script averages the atoms' charges, and gives any maximum of the density on a bond between two like atoms of a non-metal or metalloid to those atoms.", "The values leave out spin–orbit coupling."], "caution": "The crystal's structure or ground state is in some doubt; see the notes after the results.", "values": {"mean_charges_e": {"Pd": 0.31, "I": -0.01, "Br": -0.3}, "mean_basin_volumes_Å3": {"Pd": 18.5, "I": 36.4, "Br": 31.5}}, "structure": {"cell": {"a": 6.46, "b": 8.271, "c": 6.687, "beta": 104.82}, "sites": [["Pd", "4e", 0.2349, 0.1221, -0.0007], ["I", "4e", 0.4673, 0.1593, 0.7366], ["Br", "4e", 0.0109, 0.5872, 0.2715]], "relaxed_in": "r²SCAN+rVV10", "starting_structure": "a calculated one from the Open Quantum Materials Database"}, "ground_state": {"method": "r²SCAN+rVV10", "program": "our DFT code", "energy_above_hull_meV_per_atom": 0, "magnetic_order": "none"}, "notes_on_the_results": {"notes": ["The remaining notes are on the crystal's structure and ground state.", "In our tests on compounds of Rh, Ir, Pd, Pt or Au with oxygen or a halogen, so narrow a gap in r²SCAN+rVV10 was typically 45 to 65% narrower than HSE06's, which may itself be too wide."]}, "run_times": {"this_property": ["Our DFT code, r²SCAN+rVV10 single point with Bader charges (12 atoms, 120 k-points): 10 s on 16 vCPUs (AMD EPYC)."]}}